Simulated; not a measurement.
{"formula": "Y6Cu5Ag", "space_group": "Cmmm", "property": "electric field gradients and quadrupole couplings", "method": {"name": "r²SCAN", "program": "dft", "known_error": "In our tests on 74 crystals, 83 quadrupole couplings of various elements lay typically 10% from the measured ones, and within 25% four times in five, though small ones can be far off."}, "caution": "Some of these results are doubtful; see the notes after them.", "values": {"sites": null}, "structure": {"cell": {"a": 4.937, "b": 14.809, "c": 6.991}, "sites": [["Y", "4k", 0, 0, 0.2432], ["Y", "8n", 0, 0.3305, 0.247], ["Cu", "2b", 0.5, 0, 0], ["Cu", "4i", 0, 0.1654, 0], ["Cu", "4j", 0, 0.1656, 0.5], ["Ag", "2c", 0.5, 0, 0.5]], "relaxed_in": "r²SCAN", "starting_structure": "a calculated one from the Alexandria database"}, "ground_state": {"method": "r²SCAN", "program": "dft", "energy_above_hull_meV_per_atom": 24, "magnetic_order": "none"}, "notes_on_the_results": {"notes": ["The gradients are for atoms at rest. Vzz is the tensor's principal value of largest size, in 10²¹ V/m², and η its asymmetry. C_Q is the size of eQVzz/h, for ⁶³Cu, which has spin 3/2 and Q = −220 mb (Stone, IAEA, INDC(NDS)-0833, 2021). A site's number counts its element's sites in the structure's order. None is given as a value, since a gradient at Cu didn't settle.", "At Cu1, Vzz = −0.54 along b and η = 0.56, so ⁶³Cu has C_Q = 2.88 MHz and its NQR line at 1.51 MHz. A coarser mesh of k-points changes it by 17%.", "The gradient at Cu2 didn't settle, since its Vzz of about −0.23 changes by 0.08 on a coarser mesh of k-points.", "At Cu3, Vzz = +0.23 along b and η = 0.94, so ⁶³Cu has C_Q = 1.20 MHz and its NQR line at 0.686 MHz. A coarser mesh of k-points changes it by 17%.", "By Löwdin's projections, Cu1's d orbitals hold 9.70 electrons, and dxy + dx²−y² − (dxz + dyz)/2 − dz² is 0.00, with z along the axis of Vzz; Cu3's d orbitals hold 9.71 electrons, and dxy + dx²−y² − (dxz + dyz)/2 − dz² is 0.00, with z along the axis of Vzz. These counts move charge from anions to cations, so they compare only between sites with like neighbours, and to about 0.03 electron. A positive imbalance makes Vzz more positive, but uneven p orbitals, which aren't counted, often outweigh it.", "Vzz at other sites: Y1 −0.23, Y2 −0.21, Ag +0.52. Vzz at Y2 is unsure, since it changes much with the k-points.", "At another element's site that isn't called unsure, a coarser mesh of k-points may change the gradient by up to a quarter, or by 0.04 × 10²¹ V/m² where it is small."]}, "run_times": {"this_property": ["r²SCAN single point with electric field gradients, 2 runs (12 atoms): 15 s (360 k-points) and 21 s (756 k-points) on 16 vCPUs (AMD EPYC).", "r²SCAN single point (12 atoms, 360 k-points): 19 s on 16 vCPUs (AMD EPYC).", "Together these used 15 vCPU-minutes."]}}